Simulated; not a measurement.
{"formula": "W2MoTe4Se2", "space_group": "P3m1", "property": "electric field gradients and quadrupole couplings", "method": {"name": "r²SCAN+rVV10", "program": "dft", "known_error": "In our tests on 74 crystals, 83 quadrupole couplings of various elements lay typically 10% from the measured ones, and within 25% four times in five, though small ones can be far off."}, "notes": ["The gradients are for atoms at rest. Vzz is the tensor's principal value of largest size. A coupling is the size of eQVzz/h, for the isotope's tabulated quadrupole moment Q (Stone, IAEA, INDC(NDS)-0833, 2021). A site's number counts its element's sites in the structure's order.", "Spin–orbit coupling is left out, which can move the gradients at and beside W and Te. In our tests it moved some heavy elements' by next to nothing, and Bi's in Bi₂Se₃ by over half.", "We haven't compared a gradient at W1 and W2 with measurement, so the known error doesn't cover it.", "The remaining notes are on the crystal's structure and ground state.", "The ground state's two gaps alone don't show whether spin–orbit coupling has inverted the bands.", "With spin–orbit coupling a gap in r²SCAN+rVV10 is usually too narrow, unless the bands are inverted, so it needn't be nearer the real one than the gap without."], "caution": "The crystal's structure or ground state is in some doubt; see the notes after the results.", "structure": {"cell": {"a": 3.451, "c": 21.482}, "sites": [["W", "1a", 0, 0, 0], ["W", "1a", 0, 0, 0.3481], ["Mo", "1b", "1/3", "2/3", 0.6654], ["Te", "1a", 0, 0, 0.5803], ["Te", "1a", 0, 0, 0.7505], ["Te", "1b", "1/3", "2/3", 0.0854], ["Te", "1b", "1/3", "2/3", 0.9146], ["Se", "1b", "1/3", "2/3", 0.2729], ["Se", "1b", "1/3", "2/3", 0.4233]], "relaxed_in": "r²SCAN+rVV10", "starting_structure": "a calculated one from the Alexandria database"}, "values": {"sites": {"W1": {"Vzz_1e21_V_per_m2": -16.0, "asymmetry": 0.0}, "W2": {"Vzz_1e21_V_per_m2": -20.8, "asymmetry": 0.0}, "Mo": {"Vzz_1e21_V_per_m2": -5.33, "asymmetry": 0.0, "Vzz_axis": "along c", "isotope": "95Mo", "quadrupole_coupling_size_MHz": 2.84, "highest_NQR_line_MHz": 0.851}, "Te1": {"Vzz_1e21_V_per_m2": -19.8, "asymmetry": 0.0}, "Te2": {"Vzz_1e21_V_per_m2": -19.4, "asymmetry": 0.0}, "Te3": {"Vzz_1e21_V_per_m2": -16.4, "asymmetry": 0.0}, "Te4": {"Vzz_1e21_V_per_m2": -15.4, "asymmetry": 0.0}, "Se1": {"Vzz_1e21_V_per_m2": -11.3, "asymmetry": 0.0}, "Se2": {"Vzz_1e21_V_per_m2": -10.6, "asymmetry": 0.0}}}, "ground_state": {"method": "r²SCAN+rVV10", "program": "dft", "energy_above_hull_meV_per_atom": 52, "magnetic_order": "none"}, "notes_on_the_results": {"notes": ["By Löwdin's projections, Mo's d orbitals hold 5.49 electrons, and dxy + dx²−y² − (dxz + dyz)/2 − dz² is +0.03, with z along the axis of Vzz. These counts move charge from anions to cations, so they compare only between sites with like neighbours, and to about 0.03 electron. A positive imbalance makes Vzz more positive, but uneven p orbitals, which aren't counted, often outweigh it.", "The remaining notes are on the crystal's structure and ground state.", "In r²SCAN+rVV10, a gap as narrow as this crystal's is often half the real one, or less."]}, "run_times": {"this_property": ["r²SCAN+rVV10 single point with electric field gradients (9 atoms, 225 k-points): 54 s on 4 vCPUs (AMD EPYC).", "r²SCAN+rVV10 single point (9 atoms, 225 k-points): 46 s on 4 vCPUs (AMD EPYC).", "Together these used 6.7 vCPU-minutes."]}}